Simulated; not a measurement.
{"formula": "CsSn5Cl11", "space_group": "C2/m", "property": "Bader charges", "method": {"name": "r²SCAN+rVV10, with Bader's analysis of the density", "program": "our DFT code", "known_error": "In our tests on over 100 crystals, our DFT code's and VASP's mean charges of an element differed by 0.01 e in the median, and by about 0.3 e at most, in perchlorates, where our DFT code's match a calculation with all the electrons."}, "notes": ["Sites are numbered by element in the order of the structure's list, and are given only where an element's atoms differ by 0.05 e or more.", "A Bader charge is not an oxidation state: in a salt it's usually smaller, and in an alloy it also counts how the atoms share the space.", "Our own script averages the atoms' charges, and gives any maximum of the density on a bond between two like atoms of a non-metal or metalloid to those atoms.", "The values leave out spin–orbit coupling.", "The remaining notes are on the crystal's structure and ground state.", "The gap of a halide in r²SCAN+rVV10 is typically 25 to 35% too narrow, by our tests."], "structure": {"cell": {"a": 11.693, "b": 12.98, "c": 7.028, "beta": 109.55}, "sites": [["Cs", "2a", 0, 0, 0], ["Sn", "2b", 0, 0.5, 0], ["Sn", "8j", 0.1916, 0.1738, 0.7059], ["Cl", "2c", 0, 0, 0.5], ["Cl", "4i", 0.3118, 0, 0.618], ["Cl", "8j", 0.1122, 0.233, 0.2977], ["Cl", "8j", 0.1688, 0.3703, 0.8948]], "relaxed_in": "r²SCAN+rVV10", "starting_structure": "a calculated one from the Alexandria database"}, "values": {"mean_charges_e": {"Cs": 0.88, "Sn": 1.33, "Cl": -0.69}, "charges_of_unlike_sites_e": {"Cl1": -0.76, "Cl2": -0.66, "Cl3": -0.67, "Cl4": -0.69}, "mean_basin_volumes_Å3": {"Cs": 39.3, "Sn": 22.9, "Cl": 30.9}}, "ground_state": {"method": "r²SCAN+rVV10", "program": "our DFT code", "energy_above_hull_meV_per_atom": 66, "magnetic_order": "none"}, "run_times": {"this_property": ["Our DFT code, r²SCAN+rVV10 single point with Bader charges (17 atoms, 90 k-points): 25 s on 16 vCPUs (Intel Xeon)."]}}